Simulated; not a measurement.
{"formula": "Na2CeSbTe4", "space_group": "P2/m", "property": "refractive index and optical absorption", "method": {"name": "r²SCAN+rVV10 by independent particles, moved to HSE06's gap, without excitons, local fields, phonons or spin–orbit coupling", "program": "dft", "known_error": "We have no test on magnets, and in our tests on 54 other crystals with direct gaps over 1.2 eV, it missed the refractive index measured below the gap by 3% on average."}, "notes": ["Spin–orbit coupling, which is left out, splits a partly filled f shell, and may change the gap and this spectrum markedly.", "The onsets share the error of HSE06's gap. We have no test on such magnets, and in our tests on 44 magnetic insulators of 3d metals HSE06 missed the measured gap by 0.7 eV on average.", "Coordinates of k are in the reciprocal axes of the conventional cell.", "The remaining notes are on the crystal's structure and ground state.", "r²SCAN leaves the 4f electron of trivalent Ce at the Fermi level, which can make an insulator a metal. A partly filled 4f shell has several states in r²SCAN, and a calculation can end in one that is up to 0.1 eV per atom above the lowest.", "Beside the open 4f shell of trivalent Ce, Eu or Yb, the gap in r²SCAN+rVV10 usually opens at the 4f levels, and was 4 to 8 times too narrow in our tests on five oxides.", "r²SCAN+rVV10 can choose the wrong magnetic order, or give one to a crystal that really has none."], "caution": "Some of these results are doubtful; see the notes after them.", "values": {"refractive_index_at_long_wavelengths": 2.89, "electronic_permittivity": 8.36, "refractive_index_at_589_nm": 3.26, "refractive_index_at_589_nm_by_polarisation": {"nearly perpendicular to the ab plane": 2.99, "at 3° from a": 3.35, "along b": 3.42}, "birefringence_at_long_wavelengths": 0.271, "birefringence_at_589_nm": 0.429, "abbe_number": null, "onset_of_direct_absorption_at_1_per_μm_eV": 2.83, "onset_above_band_gap_eV": 1.47, "onset_of_direct_absorption_at_10_per_μm_eV": 3.04, "direct_absorption_at_589_nm_per_μm": 0.26, "efficiency_of_an_ideal_solar_cell_0.5_μm_thick_by_direct_absorption_percent": 5.7}, "structure": {"cell": {"a": 7.827, "b": 4.463, "c": 7.84, "beta": 109}, "sites": [["Na", "1a", 0, 0, 0], ["Na", "1e", 0.5, 0.5, 0], ["Ce", "1f", 0, 0.5, 0.5], ["Sb", "1g", 0.5, 0, 0.5], ["Te", "2m", 0.2569, 0, 0.7413], ["Te", "2n", 0.2633, 0.5, 0.264]], "relaxed_in": "r²SCAN+rVV10", "starting_structure": "a calculated one from the Alexandria database"}, "ground_state": {"method": "r²SCAN+rVV10", "program": "dft", "energy_above_hull_meV_per_atom": 14, "magnetic_order": "ferromagnetic", "kind_of_order_is_decided_in_this_method": false}, "notes_on_the_results": {"notes": ["Every transition is moved up by 1.21 eV, which makes the least direct gap 1.81 eV, as in HSE06. The band gap in HSE06 is 1.36 eV, and without phonons nothing is absorbed between the two.", "The transition across r²SCAN+rVV10's least direct gap, at the zone-boundary point k = (0, 0, 0.5), is forbidden or nearly so: its Kane energy 2|p|²/m is under 0.01 eV. The first transition at that point whose mean Kane energy is 1 eV or more lies 1.32 eV higher.", "Direct absorption that is under 1 per μm, but can still matter in a thick piece, begins at the least direct gap of 1.81 eV.", "Some polarisation reaches 1 per μm at 2.80 eV, and at 2.95 eV all of them do, a spread of 0.15 eV. The first polarisation lies along a and the last nearly perpendicular to the ab plane, 85° apart.", "Up to 9 eV, the mean ε₂, smoothed by 0.1 eV, has peaks of 19 at 4.1 eV and 6.9 at 6.4 eV.", "Light of 589 nm lies above the direct gap, so the index there is the real part of a complex one, which we haven't tested and which can change fast with the wavelength. The mean index rises by 0.3621 from 656 to 486 nm, for an Abbe number of 6.2, which doesn't count, since the crystal absorbs at or near those wavelengths.", "Sunlight (AM1.5G) offers 34.3 mA/cm² above the band gap of 1.36 eV, of which a film 500 nm thick on a mirror, with no reflection at its front, absorbs 6.1 by direct transitions. With only the radiative loss of a perfect absorber with that gap, a film's efficiency would be 5.7%. With so indirect a gap a real film also absorbs with a phonon's help, as silicon does, and could be far more efficient. That is as uncertain as the absorption near the edge.", "The shift exceeds the gap that it corrects, so the strength of the absorption near the edge is uncertain. Where that absorption is strong, the index is uncertain too, even at long wavelengths. In a magnet one shift for all transitions is crude, and those within an ion's own shell, which colour many such crystals, are missing. If p, d or f levels of Sb and Te form a band edge, spin–orbit coupling mixes them, which can brighten a weak or forbidden transition, though not one that parity forbids, and can shrink the spread between polarisations. r²SCAN+rVV10 misplaces the f levels of Ce, so the transitions from or to them are unreliable.", "The remaining notes are on the crystal's structure and ground state.", "The magnetic order is undecided, since the states that were compared may fill their orbitals differently."]}, "run_times": {"this_property": ["HSE06 single point with band energies (8 atoms, 45 k-points, bands at 8 k-points, spin-polarised): 17 min on 16 vCPUs (Intel Xeon).", "r²SCAN+rVV10 single point with independent-particle optics, 2 runs (8 atoms, 144 k-points, spin-polarised): 61 s (1 k-point for the optics, 26 empty bands) and 8.4 min (58 empty bands, k·p interpolation between the k-points) on 16 vCPUs (Intel Xeon).", "Together these used 7.1 vCPU-hours."]}}